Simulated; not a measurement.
{"formula": "C32H24Br4N8O10Zn", "space_group": "P-1", "property": "spin–orbit splittings at the band edges", "method": {"name": "r²SCAN with spin–orbit coupling", "program": "dft", "known_error": "In our tests on 11 semiconductors with no atom heavier than tellurium, r²SCAN's split-off energies were typically 5% under the measured ones (in Carrier and Wei, arXiv:cond-mat/0403409), while its gaps are usually too narrow, and its spin splittings have had only one test against measurement (Sakano et al., arXiv:1205.3005)."}, "notes": ["The bands, and so the gap, were made self-consistent with spin–orbit coupling, with no atom moved.", "The crystal has an inversion, which with time reversal keeps every level twofold, so no band's spins are split.", "Coordinates of k are in the reciprocal axes of the conventional cell.", "The remaining notes are on the crystal's structure and ground state.", "The gap in r²SCAN+rVV10 is typically 20 to 30% too narrow, by our tests."], "structure": {"cell": {"a": 7.924, "b": 10.64, "c": 11.462, "alpha": 62.13, "beta": 77, "gamma": 83.96}, "sites": [["Zn", "1a", 0, 0, 0], ["C", "2i", 0.0091, 0.9624, 0.3971], ["C", "2i", 0.014, 0.5666, 0.6845], ["C", "2i", 0.0195, 0.9224, 0.285], ["C", "2i", 0.0986, 0.6738, 0.6869], ["C", "2i", 0.1063, 0.49, 0.6198], ["C", "2i", 0.1404, 0.0649, 0.5038], ["C", "2i", 0.1504, 0.0262, 0.4018], ["C", "2i", 0.1524, 0.2777, 0.9497], ["C", "2i", 0.1671, 0.4575, 0.2522], ["C", "2i", 0.2698, 0.7018, 0.6218], ["C", "2i", 0.2784, 0.527, 0.5581], ["C", "2i", 0.2797, 0.3755, 0.9147], ["C", "2i", 0.3281, 0.1664, 0.8369], ["C", "2i", 0.4223, 0.5399, 0.1906], ["C", "2i", 0.4396, 0.3648, 0.8385], ["C", "2i", 0.4637, 0.259, 0.7967], ["O", "2i", 0.0421, 0.9868, 0.815], ["O", "2i", 0.0888, 0.8064, 0.3012], ["O", "2i", 0.2146, 0.8675, 0.0493], ["O", "2i", 0.261, 0.5567, 0.253], ["O", "2i", 0.2809, 0.7112, 0.915], ["N", "2i", 0.1762, 0.1737, 0.9131], ["N", "2i", 0.2618, 0.3865, 0.1948], ["N", "2i", 0.36, 0.6312, 0.5574], ["N", "2i", 0.4267, 0.4384, 0.1564], ["H", "2i", 0.0308, 0.7336, 0.738], ["H", "2i", 0.0469, 0.4033, 0.6188], ["H", "2i", 0.0274, 0.2811, 0.0104], ["H", "2i", 0.1783, 0.8192, 0.1485], ["H", "2i", 0.2433, 0.7973, 0.0153], ["H", "2i", 0.2557, 0.7929, 0.8353], ["H", "2i", 0.2556, 0.4563, 0.9484], ["H", "2i", 0.3388, 0.7854, 0.6208], ["H", "2i", 0.3551, 0.4685, 0.5082], ["H", "2i", 0.3402, 0.0817, 0.8083], ["H", "2i", 0.3882, 0.6683, 0.8868], ["H", "2i", 0.4154, 0.7525, 0.2642], ["Br", "2i", 0.3226, 0.1608, 0.5111], ["Br", "2i", 0.3529, 0.0552, 0.2683]], "relaxed_in": "r²SCAN+rVV10", "starting_structure": "a measured one from the Crystallography Open Database"}, "values": {"r²SCAN_gap_without_the_coupling_eV": 2.47, "r²SCAN_gap_with_the_coupling_eV": 2.46, "valence_top_at": "zone-boundary point k = (0.5, 0.5, 0.5)", "conduction_bottom_at": "zone-boundary point k = (0.5, 0, 0)", "valence_spin_splitting_meV": 0, "valence_spin_splitting_coefficient_α_eV_Å": 0, "conduction_spin_splitting_meV": 0, "conduction_spin_splitting_coefficient_α_eV_Å": 0}, "ground_state": {"method": "r²SCAN+rVV10", "program": "dft", "energy_above_hull_meV_per_atom": 301, "magnetic_order": "none"}, "notes_on_the_results": {"notes": ["Without the coupling, neither edge is a threefold level that lies clear of the other bands, so no split-off energy is given.", "The remaining notes are on the crystal's structure and ground state.", "Its volume ends 6% smaller than in the measured structure from which it began. The calculation leaves out thermal and zero-point expansion."]}, "run_times": {"this_property": ["r²SCAN single point, 2 runs (79 atoms): 13 s (12 k-points) and 40 s (60 k-points) on 16 vCPUs (AMD EPYC).", "r²SCAN single point with band energies, 2 runs (79 atoms, 12 k-points): 33 s (bands at 65 k-points) and 39 s (bands at 60 k-points) on 16 vCPUs (AMD EPYC).", "r²SCAN+SOC single point with band energies (79 atoms, 12 k-points, with a search for the band edges over many further k-points): 45 s on 16 vCPUs (AMD EPYC).", "Together these used 45 vCPU-minutes."]}}